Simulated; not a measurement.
{"formula": "SnO2", "crystal": "SnO2", "space_group": "P4_2/mnm", "property": "how much a point defect lowers the lattice thermal conductivity", "of": {"defect": "a vacancy on O's site", "site": "4f (0.3058, 0.3058, 0)", "charge": 2, "unpaired_electrons": 0, "masses_amu": {"O": 16.0}, "1e20_per_cm3_as_percent_of_the_atoms": 0.12}, "series": ["Defects on O's site in SnO2, at a charge of +2, as scatterers of heat", "A vacancy on O's site in SnO2, at each charge, as a scatterer of heat", "A vacancy on O's site in different crystals, at a charge of +2, as a scatterer of heat"], "method": {"programs": "VASP 6.6.1 for the forces, phono3py 4.13 for three-phonon scattering and the Boltzmann equation, FourPhonon 1.3 for four-phonon scattering, and our own scripts for the sum over the three lowest branches, isotope scattering (by Tamura's formula), relaxations, force constants and T-matrix", "steps": ["The defect was relaxed in r²SCAN from only 3 starting structures, which ended within 0.01 eV of each other, and the lowest was kept, so a lower structure may have been missed. Its charge and spin were chosen to give a closed shell, and we haven't checked that this charge is the stable one at any Fermi level.", "It was relaxed in r²SCAN in supercells of 72 and 192 sites, and from r²SCAN's structure in HSE06 and in PBEsol in 72, each at that method's own lattice constants, in a uniform background charge. Its distances and stretching constants are given for the large supercell in r²SCAN, and for the small one in the other two.", "In each of those, force constants were calculated for the first neighbours of the vacant site, and for any far-moved or spin-bearing atoms and their neighbours, by moves of ±0.02 Å, with symmetry used for equivalent atoms. In r²SCAN's small supercell that was done for the nearest 16 atoms, out to about the second neighbours, and every method takes the outer ones' part from there. HSE06 and PBEsol take the change from the small supercell to the large one from r²SCAN. Further out, to about 9 Å, the change in the force constants comes from the defect's strain and the pure crystal's third-order constants.", "Each phonon's rate of scattering is the T-matrix's, which holds to all orders for one defect in an endless crystal (after Mingo and others, 2010). It's averaged over the defect's orientations, multiplied by the concentration, and added to the phonon's other rates. A rate that is given for a frequency is a weighted mean over the phonons within about 12% of it, each scaled to it as the fourth power (or within about 20% and as the square, for the pure crystal's). So near a sharp resonance it can be far from the rate at that very frequency. Mass and bonds interfere, so their separate parts don't add up to the whole. A resonance here is a frequency at which one scattering channel's phase shift rises through an odd multiple of π/2, where that channel scatters as strongly as it can. It may be sharp or very broad, and is counted only if the shift goes on by at least 0.1π before it falls back. The shifts are found with the crystal's spectrum smoothed over about 0.2% of its highest frequency, so a resonance that needs a sharper feature of that spectrum, such as a flat band's edge, isn't counted. In 200 tests on coarser grids of frequencies and wavevectors, 96% gave the same result within 3%. In the others the lowest resonance moved by up to 60%, or was found on only one grid.", "The pure crystal was relaxed in each method, at 0 K and with no thermal expansion. HSE06's was relaxed in r²SCAN with the hybrid's change in the forces and stress added, as found in a supercell of 72 atoms.", "Its harmonic force constants come from moving each atom by ±0.02 Å, in r²SCAN in a supercell of 192 atoms. HSE06's and PBEsol's are those, plus the method's own difference from r²SCAN in 72 atoms. Each supercell has one k-point, away from Γ, and a cutoff of 420 eV. The dipoles' long-range part has VASP's Born charges in PBEsol, and the electronic permittivity in r²SCAN from our DFT code. It's multiplied by 1.06 in HSE06 and 0.89 in PBEsol, as fitted to their distant force constants.", "Its third- and fourth-order constants were fitted to the forces in small, randomly shaken supercells, in r²SCAN and in PBEsol. HSE06 has no fit of its own. It takes r²SCAN's, with the third order multiplied by 1.00, the ratio of the two methods' cubic forces in one shaken supercell.", "The conductivity is the lattice's alone, with three-phonon, four-phonon and natural isotope scattering, and is a mean over directions unless one is named. Relaxation times were summed over a mesh of 7,225 wavevectors, except in the three lowest branches, which our own script summed over 6,000 distinct ones that crowd towards Γ. There the three- and four-phonon rates are interpolated, with the three-phonon ones near Γ calculated on meshes two and four times as fine. For longer waves than were calculated, both are taken to fall as the square of the frequency. What the full solution of the Boltzmann equation adds to the relaxation times' result was taken from a mesh of 1,053 wavevectors, and the tunnelling between branches was added."], "known_error": "This method missed our pass mark against measurements at 300 K. For 11 impurities that give few free carriers, r²SCAN's added thermal resistivity is typically off by a factor of 1.6, either way, where the mark was 1.5. The worst three are off by 2.5 to 3, and the conductivity itself typically by 22%. Of 21 pairs of their samples that differ clearly, 15 are in the right order. A twelfth impurity gave no result. No oxide is in that check. It's much worse for dopants that give free carriers. For five in Si, 3C-SiC and GaN, the measured added resistivity is typically four times r²SCAN's, and can be far more, probably because the carriers' own scattering is left out. So these values aren't those of a crystal with that many free carriers. The change in the force constants is cut off beyond the nearest atoms, in every method alike. Against r²SCAN's own forces for a frozen sound wave, on ten dopants, that put the bonds' part of the scattering off by about 10% in the middle of the acoustic band, and by a typical factor of 1.5 (2.7 at worst) at the lowest frequencies tested, either way. Against published calculations of 12 defects, r²SCAN's added resistivity is within 40% for nine. For three shallow dopants it's about two to four times smaller than theirs, which we haven't explained."}, "results": {"r²SCAN": {"mean_conductivity_at_300_K_without_free_carriers_W_per_m_K": {"pure": 47.4, "1e17 per cm³": 47.4, "1e18 per cm³": 47.2, "1e19 per cm³": 45.3, "1e20 per cm³": 34.1, "1e21 per cm³": 15.2}, "defects_per_cm3_that_lower_it_by": {"a tenth": 2.5e+19, "half": 3.3e+20}, "with_1e20_defects_per_cm3": {"fall_at_300_K_percent": 28, "added_thermal_resistivity_at_300_K_m_K_per_kW": 8.2, "other_conductivities_W_per_m_K": {"across c, at 300 K": {"pure": 41.5, "with_defects": 29.7}, "along c, at 300 K": {"pure": 59.2, "with_defects": 43.0}, "at 200 K": {"pure": 80.8, "with_defects": 49.7}, "at 400 K": {"pure": 33.2, "with_defects": 26.0}, "at 600 K": {"pure": 20.8, "with_defects": 17.7}, "with boundaries that limit free paths to 20 nm, at 300 K": {"pure": 12.1, "with_defects": 10.1}, "with boundaries that limit free paths to 100 nm, at 300 K": {"pure": 23.9, "with_defects": 17.5}, "with boundaries that limit free paths to 1000 nm, at 300 K": {"pure": 37.8, "with_defects": 26.1}}, "below_which_half_of_the_heat_is_carried_by_relaxation_times_at_300_K": {"frequency_THz": {"pure": 3.1}, "free_path_nm": {"pure": 80}}, "mean_scattering_rates_of_phonons_at_300_K_per_ns": {"1.5 THz": {"by_the_defects": 2.2, "in_the_pure_crystal": 15}, "2 THz": {"by_the_defects": 8.8, "in_the_pure_crystal": 26}, "3 THz": {"by_the_defects": 56, "in_the_pure_crystal": 52}, "4 THz": {"by_the_defects": 57, "in_the_pure_crystal": 90}, "6 THz": {"by_the_defects": 77, "in_the_pure_crystal": 170}, "8 THz": {"by_the_defects": 85, "in_the_pure_crystal": 230}}}, "lowest_resonance": {"frequency_THz": 3.5}, "the_neighbours_of_the_empty_site": [{"to": "3 Sn", "distance_Å": 2.3}, {"to": "1 O", "distance_Å": 2.46}], "O's_neighbours_in_the_pure_crystal": [{"to": "3 Sn", "distance_Å": 2.07, "stretching_constant_eV_per_Å2": 7.8}, {"to": "1 O", "distance_Å": 2.62, "stretching_constant_eV_per_Å2": 4.7}]}, "HSE06": {"mean_conductivity_at_300_K_without_free_carriers_W_per_m_K": {"pure": 47.9, "1e17 per cm³": 47.9, "1e18 per cm³": 47.7, "1e19 per cm³": 45.8, "1e20 per cm³": 34.7, "1e21 per cm³": 15.5}, "defects_per_cm3_that_lower_it_by": {"a tenth": 2.5e+19, "half": 3.4e+20}, "with_1e20_defects_per_cm3": {"fall_at_300_K_percent": 28, "added_thermal_resistivity_at_300_K_m_K_per_kW": 7.9, "other_conductivities_W_per_m_K": {"across c, at 300 K": {"pure": 41.7, "with_defects": 30.0}, "along c, at 300 K": {"pure": 60.4, "with_defects": 44.2}, "at 200 K": {"pure": 82.1, "with_defects": 50.8}, "at 400 K": {"pure": 33.6, "with_defects": 26.5}, "at 600 K": {"pure": 21.0, "with_defects": 18.0}, "with boundaries that limit free paths to 20 nm, at 300 K": {"pure": 12.4, "with_defects": 10.3}, "with boundaries that limit free paths to 100 nm, at 300 K": {"pure": 24.1, "with_defects": 17.8}, "with boundaries that limit free paths to 1000 nm, at 300 K": {"pure": 38.1, "with_defects": 26.6}}, "below_which_half_of_the_heat_is_carried_by_relaxation_times_at_300_K": {"frequency_THz": {"pure": 3.1}, "free_path_nm": {"pure": 83}}, "mean_scattering_rates_of_phonons_at_300_K_per_ns": {"1.5 THz": {"by_the_defects": 2.2, "in_the_pure_crystal": 14}, "2 THz": {"by_the_defects": 8.7, "in_the_pure_crystal": 25}, "3 THz": {"by_the_defects": 51, "in_the_pure_crystal": 51}, "4 THz": {"by_the_defects": 55, "in_the_pure_crystal": 90}, "6 THz": {"by_the_defects": 77, "in_the_pure_crystal": 170}, "8 THz": {"by_the_defects": 93, "in_the_pure_crystal": 220}}}, "lowest_resonance": {"frequency_THz": 3.5}, "the_neighbours_of_the_empty_site": [{"to": "3 Sn", "distance_Å": 2.29}, {"to": "1 O", "distance_Å": 2.48}], "O's_neighbours_in_the_pure_crystal": [{"to": "3 Sn", "distance_Å": 2.06, "stretching_constant_eV_per_Å2": 7.6}, {"to": "1 O", "distance_Å": 2.61, "stretching_constant_eV_per_Å2": 5.0}]}, "PBEsol": {"mean_conductivity_at_300_K_without_free_carriers_W_per_m_K": {"pure": 38.6, "1e17 per cm³": 38.6, "1e18 per cm³": 38.4, "1e19 per cm³": 37.0, "1e20 per cm³": 28.4, "1e21 per cm³": 13.1}, "defects_per_cm3_that_lower_it_by": {"a tenth": 2.7e+19, "half": 3.7e+20}, "with_1e20_defects_per_cm3": {"fall_at_300_K_percent": 26, "added_thermal_resistivity_at_300_K_m_K_per_kW": 9.3, "other_conductivities_W_per_m_K": {"across c, at 300 K": {"pure": 33.7, "with_defects": 24.8}, "along c, at 300 K": {"pure": 48.3, "with_defects": 35.6}, "at 200 K": {"pure": 65.4, "with_defects": 41.4}, "at 400 K": {"pure": 27.1, "with_defects": 21.6}, "at 600 K": {"pure": 16.9, "with_defects": 14.6}, "with boundaries that limit free paths to 20 nm, at 300 K": {"pure": 10.9, "with_defects": 9.09}, "with boundaries that limit free paths to 100 nm, at 300 K": {"pure": 20.7, "with_defects": 15.4}, "with boundaries that limit free paths to 1000 nm, at 300 K": {"pure": 31.4, "with_defects": 22.2}}, "below_which_half_of_the_heat_is_carried_by_relaxation_times_at_300_K": {"frequency_THz": {"pure": 3.0}, "free_path_nm": {"pure": 68}}, "mean_scattering_rates_of_phonons_at_300_K_per_ns": {"1.5 THz": {"by_the_defects": 2.6, "in_the_pure_crystal": 19}, "2 THz": {"by_the_defects": 12, "in_the_pure_crystal": 33}, "3 THz": {"by_the_defects": 65, "in_the_pure_crystal": 65}, "4 THz": {"by_the_defects": 60, "in_the_pure_crystal": 110}, "6 THz": {"by_the_defects": 91, "in_the_pure_crystal": 170}, "8 THz": {"by_the_defects": 71, "in_the_pure_crystal": 310}}}, "lowest_resonance": {"frequency_THz": 3.2}, "the_neighbours_of_the_empty_site": [{"to": "3 Sn", "distance_Å": 2.29}, {"to": "1 O", "distance_Å": 2.49}], "O's_neighbours_in_the_pure_crystal": [{"to": "3 Sn", "distance_Å": 2.07, "stretching_constant_eV_per_Å2": 7.3}, {"to": "1 O", "distance_Å": 2.61, "stretching_constant_eV_per_Å2": 4.4}]}}, "agreement": "At 300 K, 1e20 of these defects per cm³ lower the mean conductivity by 28% in r²SCAN, 28% in HSE06 and 26% in PBEsol. So the methods agree closely on the added resistivity, whose largest value is 1.17 times the smallest. The lowest resonance is at 3.5 THz in r²SCAN, 3.5 THz in HSE06 and 3.2 THz in PBEsol.", "structure": {"host": {"cell_in_Å": {"r²SCAN": {"a": 4.765, "c": 3.207}, "HSE06": {"a": 4.756, "c": 3.194}, "PBEsol": {"a": 4.772, "c": 3.216}}, "sites_in_r²SCAN": [["Sn", "2a", 0.0, 0.0, 0.0], ["O", "4f", 0.3058, 0.3058, 0.0]], "starting_structure": "a measured one from the Crystallography Open Database"}, "nearby_atoms_in_r²SCAN_in_Å_from_the_empty_site_with_x_along_a_and_y_in_the_plane_of_a_and_b": [["Sn", -1.62, -1.62, 0.0], ["Sn", 1.04, 1.04, 1.77], ["Sn", 1.04, 1.04, -1.77], ["O", 1.74, 1.74, 0.0], ["O", -0.47, -2.29, 1.55], ["O", -2.29, -0.47, 1.55], ["O", -0.47, -2.29, -1.55], ["O", -2.29, -0.47, -1.55], ["O", -0.53, 2.31, 1.58], ["O", 2.31, -0.53, 1.58], ["O", -0.53, 2.31, -1.58], ["O", 2.31, -0.53, -1.58], ["O", 0.03, 0.03, 3.23], ["O", 0.03, 0.03, -3.23], ["O", 1.86, -2.91, 0.0], ["O", -2.91, 1.87, 0.0]]}, "notes": {"on all the methods": ["These values are for this defect alone, spread at random, with no clusters or precipitates. The higher concentrations may be far more than the crystal can dissolve.", "A charged defect comes with free carriers or with other defects that balance its charge, and their own scattering is left out, as is any heat that carriers conduct. For a shallow dopant, the free carriers can scatter more than the dopant does.", "The charge's pull on the ions is included only within the supercell. In 16 tests in r²SCAN, carrying it on to 11 Å by Coulomb's law typically raised the added resistivity by about 10% (from −4 to +21%), so it's probably a little low here, unless other charges screen that pull. The rates at the lowest frequencies typically rose by half, and at most nearly threefold, while some others fell. In 56 more tests it moved the lowest resonance by over 10% in about a tenth, and at most by a factor of two.", "Spin–orbit coupling is left out.", "In r²SCAN, the added resistivity at 1e20 per cm³ changes by 2% without the finest mesh of wavevectors, by relaxation times, and by 6.7% if the second neighbours' own force constants come from the strain alone.", "The pure crystal's own force constants and scattering rates were calculated once beforehand, in 563 core-hours, which the runs below leave out.", "VASP prints its BRMIX warning once in a charged cell's first, rough run, since that starts from neutral atoms' density. That one is harmless."]}, "run_times": ["r²SCAN relaxation in VASP, 3 runs (71 atoms): 884 to 958 s each on 16 vCPUs (AMD EPYC, Intel Xeon).", "r²SCAN force constants in VASP, 2 runs (71 atoms): 1,179 to 1,490 s each on 16 vCPUs (AMD EPYC).", "the change in the force constants, and the supercell's stability, 4 runs: 1 to 3 s each on 4 vCPUs (AMD EPYC, Intel Xeon).", "r²SCAN relaxation in VASP, 2 runs (191 atoms): 1,191 to 2,609 s each on 32 vCPUs (AMD EPYC, Intel Xeon).", "r²SCAN force constants in VASP, 3 runs (191 atoms): 2,800 to 5,973 s each on 32 vCPUs (AMD EPYC).", "the T-matrix, and the Boltzmann equation in phono3py, 3 runs: 212 to 257 s each on 16 vCPUs (AMD EPYC).", "the scattering's phase shifts, for any resonances, 3 runs: 63 to 65 s each on 16 vCPUs (AMD EPYC, Intel Xeon).", "HSE06 relaxation in VASP (71 atoms): 953 s on 32 vCPUs (AMD EPYC).", "HSE06 force constants in VASP, 3 runs (71 atoms): 1,214 to 1,978 s each on 32 vCPUs (AMD EPYC).", "PBEsol relaxation in VASP (71 atoms): 128 s on 16 vCPUs (Intel Xeon).", "PBEsol force constants in VASP (71 atoms): 668 s on 16 vCPUs (AMD EPYC)."]}